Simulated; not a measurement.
{"material": "amorphous Si₅₃Al₂₄B₁₈Zr₅ oxynitride with 22% N", "nominal_atomic_percent": {"Al": 9.19, "B": 6.89, "N": 13.58, "O": 48.14, "Si": 20.29, "Zr": 1.91}, "how_its_cells_were_made": "The learned potential PET-MAD-S 1.6 cooled 6 melts of about 101 atoms (starting temperature 4000 to 4300 K) at 110 to 120 K/ps, with its pressure corrected to DFT's, to 45% of their starting temperature, and then to 300 K in a few ps. VASP, in r²SCAN+rVV10 without spin, then relaxed each glass's atoms and volume at 0 K. Springs kept the hot anions from pairing. So fast a quench leaves more disorder than a real glass has, and the composition may really crystallise or unmix.", "caution": "Some of these results are doubtful; see the notes after them.", "cells": 6, "density": {"method": "The volume that VASP's r²SCAN+rVV10 gave after the learned potential's quench.", "known_error": "It was 4% from the measured density (root mean square) in 45 oxide glasses and dense films.", "g_per_cm3": 2.61}, "thermal_conductivity": {"method": "Calculated by the harmonic theory of Allen and Feldman, in r²SCAN+rVV10 without spin, by our plane-wave PAW DFT code. That relaxed each cell's atoms again at its volume, to 0.003 eV/Å, and found its force constants by perturbation theory, at 500 eV and Γ. They were interpolated to 4×4×4 wavevectors, with the long-ranged forces of the Born charges. A mode's diffusivity sums its couplings to the others by the heat flux, and we gave that sum's delta function a Gaussian's standard deviation of 1.6 to 1.7 meV, which is four spacings of the lower half of the modes. The modes have Bose–Einstein statistics, and the structure is frozen at every temperature. Anharmonicity, the long free paths of sound waves, any electrons' heat and a film's interfaces are left out.", "known_error": "It usually reads low, and it failed its check on films. For about 55 bulk oxide glasses at room temperature, it gave a median 0.8 of the measured value, and 0.65 to 1.1 for eight in ten. About a quarter of those were measured as diffusivities, which we multiplied by our own heat capacities. For 19 oxide and nitride films the median was 0.8 too, but that range was 0.5 to 1.6, and it predicted the changes between one laboratory's films no better than assuming none. In–Zn and In–Ga–Zn oxides read 0.45 to 0.75, and no oxide of Hf or Zr could be checked. Other temperatures are nearly unchecked, and the cold values can be much lower still, as Si₃N₄'s was at 100 K.", "numerical_tests": "In tests on three to fourteen oxide cells each, other k-points, a higher cutoff or HSE06 moved the value at 300 K by under 2%. Twice the atoms moved Al₂O₃'s by 2%, and SiO₂'s by −1 ± 8%. VASP's force constants, with our own sum, agreed within 3% in two cells.", "at_300_k_w_per_m_k": 0.877, "its_standard_error_over_the_cells": 0.03, "by_cell_at_300_k_w_per_m_k": {"1": 0.901, "2": 0.728, "3": 0.958, "4": 0.928, "5": 0.837, "6": 0.911}, "thermal_diffusivity_at_300_k_mm2_per_s": 0.463, "by_temperature_w_per_m_k": {"100 K": 0.397, "150 K": 0.576, "200 K": 0.707, "250 K": 0.804, "300 K": 0.877, "400 K": 0.977, "500 K": 1.04, "600 K": 1.08}}, "minimum_thermal_conductivity": {"method": "Cahill and Pohl's formula, for comparison, with the speeds of sound from Voigt's averages of VASP's r²SCAN+rVV10 elastic constants. For those a learned potential proposed how the ions follow a strain.", "known_error": "For about 75 oxides and nitrides, the value at 300 K was a median 1.0 times the measured one, and 0.7 to 1.6 for eight in ten. Such cells' Young's moduli average about a fifth under the measured ones, so the speeds are probably a tenth low.", "longitudinal_and_transverse_speeds_km_per_s": [6.4, 3.75], "at_300_k_w_per_m_k": 1.2, "at_high_temperature_w_per_m_k": 1.4}, "thermodynamics": {"method": "Our harmonic sums over the same r²SCAN+rVV10 modes of our DFT code, at constant volume.", "known_error": "They weren't checked against measurements. They leave out anharmonicity, expansion, the glass transition and the configurational entropy.", "heat_capacity_j_per_g_k": {"100 K": 0.237, "150 K": 0.387, "200 K": 0.518, "250 K": 0.63, "300 K": 0.725, "400 K": 0.867, "500 K": 0.963, "600 K": 1.03}, "vibrational_entropy_at_300_k_j_per_k_and_mole_of_atoms": 13.1, "zero_point_energy_mev_per_atom": 106.0}, "vibrations": {"method": "Our sums over the same harmonic r²SCAN+rVV10 modes and Allen–Feldman diffusivities of our DFT code, with the cells pooled. A participation ratio is 1 where all atoms share a mode's energy equally.", "known_error": "They weren't checked against measurements. In four cells of various glasses, VASP's wavenumbers agreed within about 5 cm⁻¹ (root mean square). So small a cell describes the lowest band poorly, and overstates a localised mode's participation ratio.", "columns": ["per cent of the modes", "their mean diffusivity in mm²/s", "per cent of the conductivity at 300 K", "their mean participation ratio at Γ", "per cent of the infrared intensity at Γ, by the Born charges of every cell"], "by_wavenumber_per_cm": {"0 to 100": [4.2, 0.922, 14.0, 0.37, 0.2], "100 to 200": [11.1, 0.655, 25.7, 0.43, 0.8], "200 to 300": [12.4, 0.521, 21.2, 0.45, 2.2], "300 to 400": [12.2, 0.443, 15.9, 0.45, 4.2], "400 to 500": [10.4, 0.354, 9.4, 0.43, 6.1], "500 to 600": [7.8, 0.303, 5.0, 0.37, 5.9], "600 to 700": [8.0, 0.247, 3.4, 0.29, 6.5], "700 to 800": [7.5, 0.221, 2.3, 0.27, 9.6], "800 to 900": [6.1, 0.166, 1.1, 0.2, 11.5], "900 to 1000": [5.4, 0.143, 0.6, 0.14, 14.5], "1000 to 1100": [6.3, 0.199, 0.8, 0.16, 14.9], "1100 to 1200": [4.3, 0.19, 0.4, 0.12, 8.7], "1200 to 1300": [1.7, 0.128, 0.1, 0.06, 5.1], "1300 to 1400": [1.0, 0.1, 0.0, 0.04, 3.0], "1400 to 1500": [1.0, 0.087, 0.0, 0.03, 4.3], "1500 to 1600": [0.2, 0.062, 0.0, 0.02, 1.0], "1600 to 1700": [0.1, 0.0, 0.0, 0.04, 0.0], "1800 to 1900": [0.1, 0.052, 0.0, 0.02, 0.4], "1900 to 2000": [0.1, 0.089, 0.0, 0.02, 0.4], "2000 to 2100": [0.1, 0.028, 0.0, 0.02, 0.8]}}, "dielectric_response": {"method": "Perturbation theory in r²SCAN+rVV10 by our DFT code, on a shifted 2×2×2 mesh, with the ions' part from the harmonic modes at Γ. One soft mode can dominate that part in a cell, so these are medians over every cell.", "known_error": "These weren't themselves checked against measurements. In 356 oxide cells both constants were a median 2% above those of a method in VASP, whose static constant erred by about 25% against measured oxides. That one was 1.6 to 1.8 times too high for five of nine films with much La or Zr, and only 0.4 to 0.6 of the four highest measured constants, those of Nb₂O₅, SrTa₂O₆, LaLuO₃ and a bismuth borate.", "electronic_dielectric_constant": 2.71, "static_dielectric_constant": 6.04, "mean_born_charges_e": {"Al": 2.73, "B": 2.1, "N": -2.07, "O": -1.76, "Si": 3.19, "Zr": 4.36}}, "notes_on_the_results": {"caution": ["In these cells, as last relaxed in r²SCAN+rVV10 by our DFT code, boron has only two neighbours within 2 Å at 4 of 42 sites. The learned potential's fast quench often leaves such atoms, which a real glass needn't have. In r²SCAN+rVV10, cells with them typically have a harmonic mode at 1,800 to 2,100 cm⁻¹, which cells without them lack."]}, "run_times": ["r²SCAN+rVV10 relaxation, perturbation theory with a field and Allen–Feldman sums in our DFT code, 6 runs (99 to 102 atoms): 352 to 456 s each on 16 vCPUs (AMD EPYC)."]}